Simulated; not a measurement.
{"formula": "HfZr3Sb2", "space_group": "P-4m2", "property": "plasma frequency and Fermi velocity", "method": {"name": "r²SCAN", "program": "The DFT code and BoltzTraP2 26.3.1", "known_error": "In our tests on 28 metals, its plasma frequencies missed the measured ones by 13% in the median and were mostly too high, most of all in the magnets Fe and FeSn, at 1.7 and 2.6 times the measured."}, "notes": ["BoltzTraP2 interpolated the bands from 369 irreducible k-points. The sums over the Fermi surface are at 300 K, without spin–orbit coupling. The plasma frequency is Drude's, unscreened. All electrons are taken to have one mean free path λ, which isn't calculated. Correlations that make electrons heavier are left out."], "values": {"plasma_frequency_eV": 3.65, "rms_fermi_velocity_1e5_m_per_s": 4.5, "resistivity_times_mean_free_path_1e-16_ohm_m2": 18.0, "lowest_plasma_frequency_eV": 2.35, "highest_plasma_frequency_eV": 4.16, "resistivity_times_mean_free_path_along_best_axis_1e-16_ohm_m2": 14.3, "resistivity_times_mean_free_path_along_worst_axis_1e-16_ohm_m2": 36.8}, "structure": {"cell": {"a": 4.086, "c": 8.079}, "sites": [["Hf", "1a", 0, 0, 0], ["Zr", "1b", 0.5, 0.5, 0], ["Zr", "2g", 0, 0.5, 0.3649], ["Sb", "2g", 0, 0.5, 0.7293]], "relaxed_in": "r²SCAN", "starting_structure": "a calculated one from the Alexandria database"}, "ground_state": {"method": "r²SCAN", "program": "dft", "energy_above_hull_meV_per_atom": 14, "magnetic_order": "none"}, "notes_on_the_results": {"notes": ["The plasma frequency is 4.16 eV in the ab plane and 2.35 along c, with a root mean square of 3.65. On their own k-mesh, these sums have 0.57 states per eV and atom at the Fermi level.", "The resistivity times λ is 14.3 × 10⁻¹⁶ Ω m² in the ab plane and 36.8 along c, with a harmonic mean of 18.0."]}, "run_times": {"this_property": ["r²SCAN single point with band energies, 2 runs (6 atoms, 384 k-points): 19 s (bands at 65 k-points) and 24 s (bands at 160 k-points) on 4 vCPUs (AMD EPYC).", "r²SCAN single point with band energies, 3 runs (6 atoms, 384 k-points): from 12 s (bands at 369 k-points) to 16 s (bands at 320 k-points) on 16 vCPUs (AMD EPYC), summing to 42 s.", "BoltzTraP2, band interpolation and Boltzmann transport, 3 runs (6 atoms, 6 bands): from 4 s (65 irreducible k-points) to 4 s (369 irreducible k-points) on 4 vCPUs (AMD EPYC), summing to 12 s.", "Together these used 15 vCPU-minutes."]}}